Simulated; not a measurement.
{"material": "amorphous SiO₂/largely crystalline HfO₂ with an oxide layer of 50% Al and 50% Ta, at 10.9×10¹⁴ cations/cm²", "family": "thinner and thicker dipole layers between amorphous silica and largely crystalline hafnia", "design": {"dopant": "Ta", "codopant": "Al", "share": 50, "cations": 12}, "added_cations_1e14_per_cm2": {"Al": 5.44, "Ta": 5.44}, "method": "Learned potentials made this structure. NEP89 quenched the two films, and PET-MAD relaxed them, and then, with every mass set to 25 u, melted the middle of the stack at 5000 K, held it at 3200 K for 4.5 ps, cooled it to 1400 K in 9 ps and then to 100 K, and relaxed it. r²SCAN at 500 eV (PAW, Γ point, dipole correction) then relaxed it for up to 12 steps, towards 0.12 eV/Å. Atoms tagged 0 stayed where the potentials put them, and those tagged 2 moved as one body. The undoped stacks' and crystalline oxides' values were calculated beforehand in the DFT code, with the same PAW files. A threshold shift is the vacuum step of a blank, which is the same stack with a layer of HfO₂, less this stack's. The blank's layer has as many cations as this one. What HSE06 adds to the blank is taken from a blank with eight. No cell was tested for whether bonds still join the silica to the hafnia.", "check_against_measurements": "At this dose the method failed its check. With La, Al and Y, mean shifts from the blank were 0.37 V off, where predicting no shift gives 0.29, though the three came out in the measured order. From the stack with no layer, which wasn't the check's zero, they were 0.20 V off. The measured values were interpolated or scaled from other doses, and the other elements and quantities are unchecked at this one. Measured with Al alone, in other stacks: +40 mV for each 10¹⁴/cm² (Suarez-Segovia et al., IEEE Electron Device Letters), and +0.12 V for 0.56 nm of its oxide (Zheng et al., IEEE Transactions on Electron Devices, 2022). Measured with Ta alone, in other stacks: about +0.1 V from a cap of unknown dose (Sato et al., VLSI Symposium 2008).", "limits": "There is no silicon channel, gate metal or fixed charge, and the layer was put at the interface by hand. The potentials have no explicit long-range electrostatics. PET-MAD's energies favour large dipoles more than r²SCAN's do, so it probably exaggerates differences between layers. The slab's free faces can set its gap. The melt's height is fixed by an assumed volume for each oxide, which the added thickness mostly repeats.", "note": "This is one small glass. Its step scatters from glass to glass by 0.6 to 1.2 V, depending on the layer, so only the mean of many is a prediction. A state's shares are as the DFT code divides it among the atoms, and another division would give other shares.", "zero_of_the_shifts": "The blank only adds HfO₂ to HfO₂, which should shift nothing, yet its vacuum step lies 0.41 ± 0.05 V from that of the stack with no layer, for an unknown cause. So the zero of these shifts is unsure by about that much, and those from the blank were mostly more negative than the measured ones.", "threshold_shift_of_all_cells_V": {"mean": 0.024, "standard_error": 0.073, "cells": 128, "mean_from_the_stack_with_no_layer": 0.434}, "r2SCAN": {"vacuum_step_hafnia_less_silica_eV": -1.573, "slab_gap_eV": 4.395, "highest_filled_state_shares": {"Si": 0.01, "O": 0.96, "Hf": 0.01, "Al": 0.01, "Ta": 0.01}, "lowest_empty_state_shares": {"Si": 0.0, "O": 0.39, "Hf": 0.58, "Al": 0.0, "Ta": 0.03}, "threshold_shift_V": -0.573, "largest_force_left_eV_per_angstrom": 0.115, "dopants": {"Al": {"effective_coordination_number": 4.14, "oxygen_bond_angstrom": 1.783, "share_of_its_oxygens_on_Si": 0.28, "share_of_its_oxygens_on_Hf": 0.48}, "Ta": {"effective_coordination_number": 4.7, "oxygen_bond_angstrom": 1.918, "share_of_its_oxygens_on_Si": 0.11, "share_of_its_oxygens_on_Hf": 0.57}}, "Si_O_Si_bridges": 44, "oxygens_on_one_Si": 8, "O_O_bonds": 0}, "structure_from_the_learned_potentials": {"cell_angstrom": [10.5, 10.5, 30.0], "elements": "Si O O Si O O Si O O O O O O O O O O O Si Si O Si O O O O Si Si O O Si O O Si Si O Si O Si Si O O O O Si Si O O O O O O O Si Si O O O Si Si Si O O Si O O O Si O O O Si O Hf Hf O Hf O O O Hf O O Hf O O O O O O Hf Hf Hf O O O O Hf O Hf Hf O O Hf Hf O O Hf O Hf Hf O Hf O Hf O Hf O O O O O Hf O O Hf O O O Hf O O O O O O O O O O O Hf O Hf O O Al O O O O O Ta O O Ta O O O O O Ta O Ta Ta O O Al Al O Al Al O O O Al O Ta O O", "tags": "110110010111001001101111011001000100010100000111100100100011011010001010111222122112212221121211222211121221122221121111221122121121211221221112111111111111111111111111111111111111", "positions_angstrom": [[5.415, 9.936, 10.644], [3.474, 6.573, 9.713], [6.627, 9.704, 5.24], [0.781, 1.376, 11.051], [7.848, 6.561, 12.128], [6.718, 4.893, 7.434], [4.509, 2.993, 8.147], [5.864, 2.975, 9.007], [7.6, 8.615, 7.532], [3.912, 8.574, 14.571], [5.711, 5.756, 10.842], [6.423, 8.857, 10.068], [5.556, 5.339, 5.097], [1.045, 4.351, 5.758], [4.083, 9.843, 9.738], [8.348, 3.036, 8.098], [1.243, 9.675, 5.371], [7.714, 4.541, 10.059], [1.632, 5.084, 11.786], [0.204, 8.68, 6.148], [1.968, 9.121, 12.417], [8.836, 7.216, 13.3], [6.155, 0.874, 10.702], [0.667, 8.055, 10.252], [4.457, 6.346, 7.217], [0.782, 1.339, 12.685], [4.227, 6.269, 11.121], [7.862, 9.688, 6.317], [9.864, 2.401, 6.061], [1.22, 4.769, 10.243], [4.021, 10.445, 8.257], [7.293, 3.114, 5.649], [2.915, 6.08, 5.124], [0.969, 3.255, 9.704], [3.371, 5.82, 8.279], [4.822, 3.277, 6.568], [7.117, 3.914, 8.678], [0.681, 0.057, 10.11], [1.555, 5.878, 6.013], [7.322, 5.979, 10.714], [3.652, 4.265, 8.697], [3.831, 10.454, 5.137], [1.917, 5.953, 7.595], [3.85, 1.557, 8.346], [6.113, 4.17, 6.096], [5.695, 1.27, 12.224], [7.868, 6.933, 9.518], [1.444, 6.599, 12.194], [4.278, 7.554, 12.017], [1.891, 1.73, 5.99], [5.171, 9.845, 7.275], [2.063, 2.258, 10.463], [8.015, 0.734, 6.806], [0.844, 2.901, 6.494], [0.871, 8.077, 11.877], [9.223, 9.119, 5.639], [2.683, 10.059, 7.422], [0.941, 3.118, 8.108], [0.064, 9.252, 9.356], [7.711, 8.48, 9.142], [2.395, 0.167, 5.935], [3.377, 4.976, 11.941], [9.91, 8.219, 12.58], [8.362, 2.306, 6.627], [4.585, 2.374, 12.266], [4.749, 7.971, 5.218], [0.517, 7.113, 5.756], [4.431, 6.442, 5.603], [8.962, 9.386, 9.585], [0.293, 8.938, 7.755], [10.204, 2.484, 10.434], [5.069, 9.499, 5.676], [7.481, 0.297, 20.464], [6.343, 2.176, 20.775], [6.288, 1.625, 17.489], [3.677, 9.069, 23.084], [4.794, 7.321, 23.372], [6.159, 0.318, 24.845], [1.896, 6.635, 16.284], [3.675, 5.574, 23.084], [4.792, 0.32, 23.37], [0.205, 4.571, 18.964], [0.041, 6.875, 18.107], [7.458, 9.063, 24.473], [3.677, 2.072, 23.082], [2.312, 7.185, 21.068], [8.927, 5.567, 23.084], [6.203, 2.064, 22.886], [8.602, 0.314, 24.895], [2.379, 1.223, 18.894], [1.311, 5.042, 17.278], [2.209, 9.068, 24.477], [1.229, 5.407, 20.678], [3.353, 3.822, 24.896], [2.586, 5.66, 19.013], [5.07, 3.847, 21.062], [8.602, 3.812, 24.894], [4.792, 3.822, 23.37], [8.607, 7.316, 24.901], [7.454, 2.063, 24.471], [1.365, 8.317, 17.139], [4.645, 9.348, 19.553], [8.552, 0.307, 15.1], [2.206, 2.07, 24.472], [3.692, 7.419, 19.599], [0.91, 3.82, 24.846], [8.929, 9.063, 23.083], [0.914, 8.981, 20.769], [5.078, 5.743, 19.315], [10.046, 7.315, 23.375], [10.042, 3.815, 23.371], [0.958, 9.058, 22.893], [7.457, 5.564, 24.473], [10.354, 0.256, 21.318], [6.228, 9.196, 20.833], [3.358, 7.322, 24.903], [1.111, 1.822, 20.701], [10.259, 7.145, 20.985], [7.39, 2.566, 18.977], [5.052, 0.477, 21.335], [6.205, 9.062, 22.889], [6.165, 7.316, 24.846], [3.936, 3.985, 19.15], [2.371, 3.577, 20.542], [6.16, 3.818, 24.844], [2.206, 5.57, 24.476], [1.212, 1.674, 15.703], [0.953, 2.064, 22.888], [7.478, 7.638, 20.492], [9.017, 3.678, 19.673], [6.204, 5.565, 22.888], [5.647, 6.344, 15.967], [0.955, 5.564, 22.89], [10.337, 3.767, 21.272], [1.948, 8.645, 19.07], [3.353, 0.321, 24.895], [8.926, 2.063, 23.08], [4.882, 1.847, 19.276], [0.915, 7.315, 24.851], [0.911, 0.32, 24.846], [7.597, 3.845, 21.149], [6.519, 5.665, 20.734], [5.077, 7.364, 21.251], [10.043, 0.314, 23.371], [8.083, 8.078, 14.487], [6.224, 9.336, 16.197], [7.963, 1.809, 14.498], [9.302, 2.942, 14.208], [4.89, 10.117, 12.252], [7.984, 7.966, 17.673], [10.121, 8.975, 16.386], [5.428, 3.76, 17.485], [0.922, 2.664, 14.115], [8.153, 5.555, 19.333], [2.312, 10.035, 16.684], [8.308, 9.248, 16.032], [9.709, 9.234, 19.405], [9.952, 1.798, 19.373], [5.34, 4.265, 14.25], [3.861, 7.877, 17.532], [0.413, 4.208, 15.69], [6.171, 4.494, 15.905], [2.658, 3.486, 17.512], [2.609, 1.337, 16.993], [8.988, 7.374, 19.072], [2.738, 3.129, 14.176], [7.986, 4.852, 15.962], [4.057, 3.696, 13.211], [3.614, 8.879, 12.887], [6.891, 1.408, 13.216], [8.85, 0.34, 19.27], [3.782, 0.42, 19.96], [2.35, 0.161, 21.027], [9.563, 5.972, 13.955], [4.434, 1.247, 16.68], [9.373, 4.6, 14.93], [0.879, 4.1, 12.763], [4.903, 8.062, 16.039], [6.922, 2.482, 15.8], [7.859, 0.255, 17.733]]}, "structure_after_r2SCAN": {"cell_angstrom": [10.5, 10.5, 30.0], "elements": "Si O O Si O O Si O O O O O O O O O O O Si Si O Si O O O O Si Si O O Si O O Si Si O Si O Si Si O O O O Si Si O O O O O O O Si Si O O O Si Si Si O O Si O O O Si O O O Si O Hf Hf O Hf O O O Hf O O Hf O O O O O O Hf Hf Hf O O O O Hf O Hf Hf O O Hf Hf O O Hf O Hf Hf O Hf O Hf O Hf O O O O O Hf O O Hf O O O Hf O O O O O O O O O O O Hf O Hf O O Al O O O O O Ta O O Ta O O O O O Ta O Ta Ta O O Al Al O Al Al O O O Al O Ta O O", "tags": "110110010111001001101111011001000100010100000111100100100011011010001010111222122112212221121211222211121221122221121111221122121121211221221112111111111111111111111111111111111111", "positions_angstrom": [[5.427, 9.77, 10.536], [3.474, 6.6, 9.683], [6.627, 9.704, 5.24], [0.758, 1.381, 10.907], [7.885, 6.554, 12.046], [6.718, 4.893, 7.434], [4.509, 2.993, 8.147], [5.862, 2.984, 9.01], [7.6, 8.615, 7.532], [4.327, 8.473, 14.412], [5.758, 5.761, 10.73], [6.416, 8.638, 10.033], [5.556, 5.339, 5.097], [1.045, 4.351, 5.758], [4.06, 9.732, 9.687], [8.348, 3.036, 8.098], [1.243, 9.675, 5.371], [7.746, 4.483, 10.068], [1.712, 5.107, 11.737], [0.204, 8.68, 6.148], [2.052, 9.091, 12.514], [8.839, 7.183, 13.242], [6.209, 0.683, 10.39], [0.744, 8.122, 10.298], [4.457, 6.346, 7.217], [0.75, 1.193, 12.508], [4.289, 6.285, 11.043], [7.862, 9.688, 6.317], [9.864, 2.401, 6.061], [1.251, 4.827, 10.2], [4.021, 10.445, 8.257], [7.293, 3.114, 5.649], [2.915, 6.08, 5.124], [0.976, 3.314, 9.686], [3.371, 5.82, 8.279], [4.822, 3.277, 6.568], [7.117, 3.914, 8.678], [0.67, 0.112, 9.926], [1.555, 5.878, 6.013], [7.376, 5.949, 10.645], [3.652, 4.265, 8.697], [3.831, 10.454, 5.137], [1.917, 5.953, 7.595], [3.85, 1.557, 8.346], [6.113, 4.17, 6.096], [5.834, 1.239, 11.883], [7.982, 6.841, 9.428], [1.513, 6.603, 12.196], [4.367, 7.611, 11.874], [1.891, 1.73, 5.99], [5.171, 9.845, 7.275], [2.058, 2.285, 10.41], [8.015, 0.734, 6.806], [0.844, 2.901, 6.494], [0.933, 8.088, 11.924], [9.223, 9.119, 5.639], [2.683, 10.059, 7.422], [0.941, 3.118, 8.108], [0.069, 9.232, 9.344], [7.745, 8.395, 9.118], [2.395, 0.167, 5.935], [3.452, 4.99, 11.857], [9.956, 8.205, 12.604], [8.362, 2.306, 6.627], [4.782, 2.399, 11.86], [4.749, 7.971, 5.218], [0.517, 7.113, 5.756], [4.431, 6.442, 5.603], [8.97, 9.304, 9.623], [0.293, 8.938, 7.755], [10.198, 2.538, 10.38], [5.069, 9.499, 5.676], [7.734, -0.111, 20.045], [6.584, 1.758, 20.271], [6.487, 1.109, 17.002], [3.895, 8.653, 22.602], [5.013, 6.904, 22.89], [6.378, -0.099, 24.363], [2.229, 6.332, 15.857], [3.894, 5.158, 22.602], [5.01, -0.097, 22.888], [0.399, 4.28, 18.546], [0.269, 6.543, 17.557], [7.676, 8.647, 23.991], [3.895, 1.655, 22.6], [2.545, 6.838, 20.63], [9.146, 5.15, 22.602], [6.422, 1.647, 22.404], [8.82, -0.103, 24.413], [2.664, 0.91, 18.488], [1.536, 4.804, 16.89], [2.428, 8.651, 23.995], [1.423, 5.029, 20.244], [3.571, 3.405, 24.414], [2.813, 5.303, 18.6], [5.292, 3.42, 20.552], [8.82, 3.396, 24.412], [5.01, 3.406, 22.888], [8.825, 6.899, 24.419], [7.673, 1.646, 23.989], [1.649, 8.02, 16.649], [4.876, 8.944, 19.124], [8.778, 0.152, 14.694], [2.425, 1.653, 23.99], [3.937, 7.035, 19.158], [1.129, 3.404, 24.364], [9.147, 8.647, 22.602], [1.176, 8.563, 20.29], [5.297, 5.386, 18.873], [10.264, 6.899, 22.894], [10.26, 3.398, 22.889], [1.176, 8.642, 22.411], [7.675, 5.148, 23.991], [10.499, -0.141, 20.774], [6.474, 8.793, 20.372], [3.577, 6.906, 24.421], [1.37, 1.473, 20.237], [10.489, 6.702, 20.496], [7.61, 2.157, 18.486], [5.269, 0.078, 20.865], [6.424, 8.645, 22.407], [6.383, 6.899, 24.364], [4.147, 3.634, 18.704], [2.574, 3.201, 20.111], [6.379, 3.402, 24.362], [2.425, 5.154, 23.994], [1.291, 1.441, 15.431], [1.172, 1.647, 22.406], [7.72, 7.243, 20.026], [9.221, 3.292, 19.179], [6.423, 5.149, 22.406], [5.992, 6.136, 15.682], [1.173, 5.147, 22.408], [10.545, 3.372, 20.804], [2.204, 8.243, 18.584], [3.571, -0.095, 24.413], [9.145, 1.646, 22.598], [5.174, 1.344, 18.761], [1.134, 6.898, 24.37], [1.129, -0.097, 24.364], [7.825, 3.438, 20.665], [6.75, 5.269, 20.259], [5.32, 6.966, 20.789], [10.261, -0.102, 22.889], [7.96, 7.994, 14.373], [6.429, 9.517, 16.19], [8.138, 1.646, 14.118], [9.412, 2.833, 13.877], [4.974, 10.132, 12.126], [8.172, 7.653, 17.243], [10.401, 8.722, 15.923], [5.561, 3.46, 17.138], [1.036, 2.513, 13.899], [8.343, 5.17, 18.845], [2.525, 9.777, 16.271], [8.633, 9.216, 15.833], [9.993, 8.774, 18.969], [10.256, 1.467, 18.921], [5.47, 4.081, 13.997], [4.22, 7.593, 17.095], [0.549, 3.989, 15.366], [6.353, 4.246, 15.634], [2.813, 3.17, 17.11], [2.806, 1.094, 16.574], [9.205, 6.965, 18.575], [2.886, 2.847, 13.846], [8.181, 4.527, 15.779], [4.181, 3.571, 12.946], [3.744, 8.889, 12.83], [7.085, 1.354, 12.804], [9.262, -0.064, 19.058], [4.013, 0.012, 19.496], [2.555, -0.257, 20.555], [9.594, 5.936, 13.865], [4.586, 1.074, 16.126], [9.498, 4.443, 14.653], [0.994, 4.066, 12.674], [5.413, 7.936, 15.778], [7.083, 2.194, 15.453], [8.394, -0.071, 17.41]]}, "run_times": ["melt and quench of 2 cells with the learned potential PET-MAD, 64 runs (180 atoms): 3,320 to 6,117 s each on 4 vCPUs (AMD EPYC, Intel Xeon).", "r²SCAN relaxation, 128 runs (180 atoms): 128 to 906 s each on 16 vCPUs (AMD EPYC, Intel Xeon).", "HSE06 single point, 4 runs (180 atoms): 454 to 671 s each on 16 vCPUs (AMD EPYC)."]}